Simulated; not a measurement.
{"formula": "MgPd3", "space_group": "I4/mmm", "property": "electric field gradients and quadrupole couplings", "method": {"name": "r²SCAN", "program": "dft", "known_error": "In our tests on 74 crystals, 83 quadrupole couplings of various elements lay typically 10% from the measured ones, and within 25% four times in five, though small ones can be far off."}, "notes": ["The gradients are for atoms at rest. Vzz is the tensor's principal value of largest size. A coupling is the size of eQVzz/h, for the isotope's tabulated quadrupole moment Q (Stone, IAEA, INDC(NDS)-0833, 2021). A site's number counts its element's sites in the structure's order."], "caution": "Some of these results are doubtful; see the notes after them.", "structure": {"cell": {"a": 3.931, "c": 15.734}, "sites": [["Mg", "4e", 0, 0, 0.1234], ["Pd", "4c", 0, 0.5, 0], ["Pd", "4d", 0, 0.5, 0.25], ["Pd", "4e", 0, 0, 0.3745]], "relaxed_in": "r²SCAN", "starting_structure": "a calculated one from the Materials Project"}, "values": {"sites": {"Mg": {"Vzz_1e21_V_per_m2": 0.03}, "Pd1": {"Vzz_1e21_V_per_m2": null}, "Pd2": {"Vzz_1e21_V_per_m2": null}, "Pd3": {"Vzz_1e21_V_per_m2": null}}}, "ground_state": {"method": "r²SCAN", "program": "dft", "energy_above_hull_meV_per_atom": 0, "magnetic_order": "none"}, "notes_on_the_results": {"notes": ["In 10²¹ V/m², Vzz comes out as −3.84 (asymmetry 0.74) at Pd1, +1.02 (asymmetry 0.00) at Pd2 and −4.31 (asymmetry 0.00) at Pd3. That isn't given as a value, since it's what is left of large parts that cancel, on which our codes have disagreed.", "At Mg the asymmetry comes out as 0.00, with Vzz along c, and 25Mg's coupling and highest NQR line as 0.146 and 0.044 MHz. Only Vzz is given as a value, and it shows only that the gradient is near zero, since in a metal so small a one may be mostly the k-mesh's noise."]}, "run_times": {"this_property": ["r²SCAN single point with electric field gradients (8 atoms, 3,087 k-points): 8 s on 16 vCPUs (AMD EPYC).", "r²SCAN single point with electric field gradients (8 atoms, 1,600 k-points): 13 s on 4 vCPUs (AMD EPYC).", "Together these used 3.0 vCPU-minutes."]}}